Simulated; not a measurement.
{"formula": "CuInO2", "space_group": "R-3m", "property": "the electronic and static permittivities, Born charges and optical vibrations at Γ", "method": {"name": "the dielectric response, starting from the crystal as relaxed in HSE06+D3", "program": "our DFT code", "run_in": "HSE06+D3", "as_run": ["Our DFT code calculated the response to a field and the vibrations at Γ by perturbation theory in HSE06+D3, for the relaxed crystal."], "by_quantity": ["birefringence: HSE06+D3, of the electrons alone, at long wavelengths; in size", "refractive index: HSE06+D3, of the electrons alone, at long wavelengths"], "in_general": "Perturbation theory gives the electronic permittivity and, except in most magnets, the Born charges. Where it can't take the ground state's functional, another stands in. Harmonic vibrations give the ions' part. Against measurements, r²SCAN's electronic permittivity was typically 5% off (HSE06's 2%), at worst 31% high or 66% low, and the top frequency 3%. Across 120 crystals, r²SCAN's static permittivity was typically 4% off below 20, and 21% above. Our DFT code gives the electrons' response and force constants. A repeat uses VASP. Our own scripts take slopes where runs give only forces or Berry phases, impose symmetry and sum rules, find the modes, and apply Gonze and Lee's formulas."}, "notes": ["Our DFT code calculated the response to a field and the vibrations at Γ by perturbation theory in HSE06+D3, for the relaxed crystal."], "values": {"electronic_permittivity": 4.36, "static_permittivity": 7.5, "refractive_index": 2.088, "birefringence": 0.177, "lowest_optical_vibration_at_Γ_in_cm⁻¹": 126, "highest_vibration_at_Γ_without_the_longitudinal_shift_in_cm⁻¹": 696, "highest_vibration_at_Γ_with_the_longitudinal_shift_in_cm⁻¹": 744}, "structure": {"cell": {"a": 3.273, "c": 17.288}, "sites": [["Cu", "3a", 0, 0, 0], ["In", "3b", 0, 0, 0.5], ["O", "6c", 0, 0, 0.1057]], "relaxed_in": "HSE06+D3", "starting_structure": "a measured one from the Crystallography Open Database"}, "notes_on_the_results": {"notes": ["Electronic permittivity ε∞, with the ions held: 4.60 in the plane of a and b and 3.88 along c, with a mean of 4.36. Well below the gap and above the vibrations, the mean gives a refractive index of 2.088, and the birefringence is 0.177, with the lower index for a field along c.", "Born charges in e, as means over directions: Cu +0.72 (principal values +0.32, +0.32 and +1.53), In +3.26 (principal values +2.72, +3.52 and +3.52), O −1.99.", "Static permittivity, with the ions free and the cell held: 8.25 in the plane of a and b and 5.91 along c, with a mean of 7.47. Of the 3.11 that the ions add to the mean, 2.32 comes from the vibration at 388 cm⁻¹ (kinetic energy 83% O and 16% In) and 0.47 from that at 635 cm⁻¹ (78% O and 21% Cu). The lowest vibration that adds 0.1 or more is at 126 cm⁻¹ (69% Cu and 30% In), and adds 0.12. The polar vibrations' mean frequency, weighted by what each adds and taken over inverse squares, is 342 cm⁻¹.", "Optical vibrations at Γ, without the longitudinal shift, in cm⁻¹: 126* (×2), 283*, 355 (×2), 388* (×2), 635*, 696. Those marked * are infrared-active. The lowest one's kinetic energy is 69% Cu and 30% In, and the highest one's 100% O. With the field that a long polar wave brings, the highest frequency in any direction is 744 cm⁻¹, and that vibration's kinetic energy is 81% O and 15% Cu."]}, "run_times": {"this_calculation": ["Our DFT code, HSE06+D3 DFPT Γ-point phonons with their ground state (4 atoms, 500 k-points): 9.6 min on 16 vCPUs (AMD EPYC).", "Our DFT code, HSE06 single point (4 atoms, 196 k-points): 15 s on 16 vCPUs (Intel Xeon).", "Our DFT code, HSE06 DFPT permittivity and Born charges with their ground state (4 atoms, 196 k-points, 256-point k-mesh for the field's response in a reduced basis, 4×4×4 k-mesh for the exact exchange in that response): 19 min on 16 vCPUs (AMD EPYC).", "Together these used 7.6 vCPU-hours."]}}